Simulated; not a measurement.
{"formula": "Ba3NiTa2O9", "space_group": "P-3m1", "property": "the electronic and static permittivities, Born charges and optical vibrations at Γ", "method": {"name": "the dielectric response, starting from the crystal as relaxed in r²SCAN+U (U = 2.4 eV on Ni)", "program": "our DFT code", "run_in": "r²SCAN+U, with HSE06's ε∞", "by_quantity": ["birefringence: HSE06, on the structure from r²SCAN+U, of the electrons alone, at long wavelengths; in size", "electronic permittivity: HSE06, on the structure from r²SCAN+U", "refractive index: HSE06, on the structure from r²SCAN+U, of the electrons alone, at long wavelengths"], "in_general": "Perturbation theory gives the electronic permittivity and, except in most magnets, the Born charges. Where it can't take the ground state's functional, another stands in. Harmonic vibrations give the ions' part. Against measurements, r²SCAN's electronic permittivity was typically 5% off (HSE06's 2%), at worst 31% high or 66% low, and the top frequency 3%. Across 120 crystals, r²SCAN's static permittivity was typically 4% off below 20, and 21% above. Our DFT code gives the electrons' response and force constants. A repeat uses VASP. Our own scripts take slopes where runs give only forces or Berry phases, impose symmetry and sum rules, find the modes, and apply Gonze and Lee's formulas."}, "caution": "Some of these results are doubtful; see the notes after them.", "structure": {"cell": {"a": 5.764, "c": 7.091}, "sites": [["Ba", "1a", 0, 0, 0], ["Ba", "2d", "1/3", "2/3", 0.3387], ["Ni", "1b", 0, 0, 0.5], ["Ta", "2d", "1/3", "2/3", 0.8233], ["O", "3e", 0.5, 0, 0], ["O", "6i", 0.1715, 0.8285, 0.6751]], "relaxed_in": "r²SCAN+U (U = 2.4 eV on Ni)", "starting_structure": "a measured one from the Crystallography Open Database"}, "values": {"electronic_permittivity": "4.34 (in HSE06, on the structure from r²SCAN+U)", "static_permittivity": 25.8, "refractive_index": "2.083 (in HSE06, on the structure from r²SCAN+U)", "birefringence": "0.015 (in HSE06, on the structure from r²SCAN+U)", "lowest_optical_vibration_at_Γ_in_cm⁻¹": "99 (in r²SCAN+U)", "highest_vibration_at_Γ_without_the_longitudinal_shift_in_cm⁻¹": "813 (in r²SCAN+U)", "highest_vibration_at_Γ_with_the_longitudinal_shift_in_cm⁻¹": 814}, "notes_on_the_results": {"notes": ["Our DFT code calculated the vibrations at Γ and the Born charges in r²SCAN+U, from the forces and the Berry phases with atoms moved, for the relaxed crystal, in its magnetic order and averaged over that order's domains. Perturbation theory here doesn't take that functional with spin, so the electronic permittivity is HSE06's, on the same structure. The field's k-mesh was a little too coarse. So the response is corrected by half of the change that PBEsol+U shows from that mesh to a converged one, since HSE06's electronic permittivity changed by about that share in our tests. Uncorrected, its mean is 4.29. In our tests HSE06's electronic permittivity was 5% below the measured one in MnO, and 7 to 25% below PBEsol+U's in four oxides.", "Electronic permittivity ε∞, with the ions held: 4.36 in the plane of a and b and 4.30 along c, with a mean of 4.34. Well below the gap and above the vibrations, the mean gives a refractive index of 2.083, and the birefringence is 0.015, with the lower index for a field along c.", "Born charges in e, as means over directions: Ba1 +2.77 (principal values +2.36, +2.97 and +2.97), Ba2 +2.80, Ni +2.58, Ta +6.66, O1 −2.96 (principal values −5.13, −1.90 and −1.85), O2 −2.56 (principal values −3.90, −1.91 and −1.89).", "Static permittivity, with the ions free and the cell held: 27.6 in the plane of a and b and 22.2 along c, with a mean of 25.8. Of the 21.4 that the ions add to the mean, 6.17 comes from the vibration at 222 cm⁻¹ (kinetic energy 54% O, 28% Ta and 16% Ni), 4.77 from that at 234 cm⁻¹ (51% O and 49% Ni) and 2.76 from that at 283 cm⁻¹ (67% O and 28% Ta). The lowest vibration that adds 0.1 or more is at 99 cm⁻¹ (90% Ba), and adds 0.15. The polar vibrations' mean frequency, weighted by what each adds and taken over inverse squares, is 198 cm⁻¹.", "Optical vibrations at Γ, without the longitudinal shift, run from 99 to 813 cm⁻¹, and number 42. The lowest one's kinetic energy is 90% Ba, and the highest one's 100% O. With the field that a long polar wave brings, the highest frequency in any direction is 814 cm⁻¹.", "For comparison, the crystal was relaxed again and calculated wholly in PBEsol, with a U of 6.2 eV on Ni. Its volume there is 1.6% smaller. That gives a mean electronic permittivity of 4.96 and a static one of 27.7, with the lowest vibration at 95 cm⁻¹."], "on_the_method": {"caveats": ["Our DFT code calculated the vibrations at Γ and the Born charges in r²SCAN+U, from the forces and the Berry phases with atoms moved, for the relaxed crystal, in its magnetic order and averaged over that order's domains. Perturbation theory here doesn't take that functional with spin, so the electronic permittivity is HSE06's, on the same structure. The field's k-mesh was a little too coarse. So the response is corrected by half of the change that PBEsol+U shows from that mesh to a converged one, since HSE06's electronic permittivity changed by about that share in our tests. Uncorrected, its mean is 4.29. In our tests HSE06's electronic permittivity was 5% below the measured one in MnO, and 7 to 25% below PBEsol+U's in four oxides."]}}, "run_times": {"this_calculation": ["Our DFT code, r²SCAN+U finite-difference Γ-point phonons with their ground state (30 atoms, 24 k-points, spin-polarised): 26 min on 16 vCPUs (AMD EPYC).", "Our DFT code, r²SCAN+U single point with Berry-phase polarisation, 28 runs (30 atoms, 48 k-points, spin-polarised): 88 s to 6.8 min each on 16 vCPUs, summing to 66 min.", "Our DFT code, HSE06 single point (30 atoms, 8 k-points, spin-polarised): 35 s on 16 vCPUs (AMD EPYC).", "Our DFT code, HSE06 DFPT permittivity and Born charges with their ground state (30 atoms, 8 k-points, spin-polarised): 15 min on 32 vCPUs (AMD EPYC).", "Our DFT code, PBEsol+U single point (30 atoms, 24 k-points, spin-polarised): 14 s on 4 vCPUs (AMD EPYC).", "Our DFT code, PBEsol+U single point, 2 runs (30 atoms, 96 k-points, spin-polarised): 26 to 29 s each on 16 vCPUs.", "Our DFT code, PBEsol+U single point with band energies, 6 runs (30 atoms, 96 k-points, spin-polarised): from 23 s (bands at 31 k-points) to 67 s (bands at 10 k-points) on 16 vCPUs, summing to 3.6 min.", "Our DFT code, PBEsol+U DFPT permittivity and Born charges with their ground state (30 atoms, 8 k-points, spin-polarised): 69 s on 16 vCPUs (AMD EPYC).", "Our DFT code, PBEsol+U DFPT permittivity and Born charges with their ground state (30 atoms, 24 k-points, 160-point k-mesh for the field's response in a reduced basis, spin-polarised): 11 min on 32 vCPUs (Intel Xeon).", "Our DFT code, PBEsol+U relaxation (30 atoms, 24 k-points, spin-polarised, 5 steps): 12 s on 16 vCPUs (AMD EPYC).", "Our DFT code, PBEsol+U DFPT Γ-point phonons, permittivity and Born charges with their ground state (30 atoms, 24 k-points, 160-point k-mesh for the field's response in a reduced basis, spin-polarised): 17 min on 32 vCPUs (AMD EPYC).", "Together these used 49 vCPU-hours."]}}